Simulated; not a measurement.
{"formula": "Hg2Cd2ZnSe5", "space_group": "I-4m2", "property": "dielectric response", "method": {"name": "r²SCAN perturbation theory for the field, and r²SCAN+rVV10 finite displacements for the vibrations, at 0 K", "program": "dft", "known_error": "In our tests against measurements, in r²SCAN, electronic permittivities were typically 5% off (81 crystals)."}, "notes": ["The remaining notes are on the crystal's structure and ground state.", "The ground state's two gaps alone don't show whether spin–orbit coupling has inverted the bands."], "caution": "Some of these results are doubtful; see the notes after them.", "values": {"static_permittivity": null, "electronic_permittivity": null, "ionic_permittivity": null, "refractive_index": null, "principal_refractive_indices": null, "birefringence": null, "reflectance_below_the_gap": null, "electronic_polarisability_Å3_per_formula_unit": null, "static_permittivity_tensor": null, "electronic_permittivity_tensor": null, "born_charges_e": null, "infrared_active_frequencies_cm-1": null, "permittivity_that_each_adds": null, "other_optical_frequencies_cm-1": null, "highest_polar_longitudinal_frequency_cm-1": null}, "structure": {"cell": {"a": 4.239, "c": 30.427}, "sites": [["Hg", "4e", 0, 0, 0.1977], ["Cd", "4e", 0, 0, 0.406], ["Zn", "2a", 0, 0, 0], ["Se", "2c", 0, 0.5, 0.25], ["Se", "4f", 0, 0.5, 0.0424], ["Se", "4f", 0, 0.5, 0.6452]], "relaxed_in": "r²SCAN+rVV10", "starting_structure": "a calculated one, made by putting other elements into a structure from the Materials Project or the Crystallography Open Database and relaxing it with the learned potential PET-OMat"}, "ground_state": {"method": "r²SCAN+rVV10", "program": "dft", "energy_above_hull_meV_per_atom": 23, "magnetic_order": "none"}, "notes_on_the_results": {"notes": ["The numbers that follow are only as calculated, and are too unsure to count as results. In r²SCAN+rVV10 the least direct gap is only 0.28 eV, which is too small for us to rely on the response to a field.", "Electronic permittivity ε∞, with the ions held: 9.36 in the plane of a and b and 8.52 along c, with a mean of 9.08. Well below the gap and above the vibrations, the mean gives a refractive index of 3.014, and the birefringence is 0.140, with the lower index for a field along c. The least direct gap is only 0.28 eV in r²SCAN, whose gaps are usually too narrow, so the electronic permittivity and the figures that follow from it may be too large. In our tests r²SCAN's ε∞ was 7% above measurement in GaAs, but 29% in Cu₂O, whose band edge has d states.", "Born charges in e, as means over directions: Hg +2.81 (principal values +2.46, +2.96 and +3.02), Cd +2.34 (principal values +2.12, +2.28 and +2.62), Zn +2.26, Se1 −2.63 (principal values −2.81, −2.81 and −2.28), Se2 −2.40, Se3 −2.57 (principal values −2.84, −2.54 and −2.32).", "Static permittivity, with the ions free and the cell held: 16.6 in the plane of a and b and 13.0 along c, with a mean of 15.4. Of the 6.35 that the ions add to the mean permittivity, 2.49 comes from the vibration at 135 cm⁻¹ (kinetic energy 77% Se and 20% Hg), 1.23 from that at 156 cm⁻¹ (69% Se, 15% Hg and 14% Cd) and 1.17 from that at 23 cm⁻¹ (43% Hg, 26% Cd and 26% Se). The lowest vibration that adds 0.1 or more is at 8 cm⁻¹ (83% Hg and 15% Se), and adds 0.14. The polar vibrations' mean frequency, weighted by what each adds and taken over inverse squares, is 38 cm⁻¹.", "Optical vibrations at Γ, without the longitudinal shift, run from 8 to 207 cm⁻¹, and number 27. The lowest optical vibration's kinetic energy is 83% Hg and 15% Se, and the highest one's 49% Zn and 48% Se. With the field that a long polar wave brings, the highest frequency in any direction is 216 cm⁻¹, and that vibration's kinetic energy is 48% Se and 44% Zn.", "The lowest frequency is too near zero to tell whether the crystal would distort, since for such a vibration a real one under 20 cm⁻¹ can't be told from an imaginary one.", "Spin–orbit coupling may invert the bands, and these values, which leave it out, could then be far off.", "The remaining notes are on the crystal's structure and ground state.", "In r²SCAN+rVV10, a gap as narrow as this crystal's is often half the real one, or less."]}, "run_times": {"this_property": ["r²SCAN+rVV10 finite-difference Γ-point phonons with their ground state (10 atoms, 243 k-points): 11 s on one H100 GPU.", "r²SCAN DFPT permittivity and Born charges with their ground state (10 atoms, 243 k-points, 243-point k-mesh for the density and further k-points of its own for the field's response): 7.0 min on 4 vCPUs (Intel Xeon Platinum 8488C).", "Together these used 28 vCPU-minutes and 11 s of an H100."]}}